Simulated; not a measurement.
{"formula": "Na2LaSbS4", "space_group": "Imma", "property": "band gap", "method": {"name": "HSE06, without phonons or spin–orbit coupling, but for the values that name the coupling", "program": "dft", "known_error": "In our tests on 150 semiconductors to which it gave 1 to 4 eV, HSE06 missed the measured gap by 0.3 eV on average, and was up to about 1 eV too narrow in ionic ones."}, "notes": ["The change that spin–orbit coupling makes to the gap is from HSE06 made self-consistent with it.", "In our tests on 16 gaps under 4 eV, HSE06 with the coupling was 0.2 eV narrower than measured on average, and it can be 1 eV narrower in an ionic crystal.", "Coordinates of k are in the reciprocal axes of the conventional cell."], "values": {"band_gap_eV": 2.1, "gap_type": "indirect", "valence_top_at": "zone-boundary point k = (0, 0, 1)", "conduction_bottom_at": "zone-boundary point k = (0, 0.5, 0.5)", "least_direct_gap_eV": 2.65, "least_direct_gap_at": "zone-boundary point k = (0, 0.5, 0.5)", "band_gap_with_spin_orbit_eV": 2.05, "least_direct_gap_with_spin_orbit_eV": 2.6}, "structure": {"cell": {"a": 8.036, "b": 8.335, "c": 11.568}, "sites": [["Na", "4a", 0, 0, 0], ["Na", "4c", 0.25, 0.25, 0.25], ["La", "4b", 0, 0, 0.5], ["Sb", "4d", 0.25, 0.25, 0.75], ["S", "8h", 0, 0.0169, 0.7488], ["S", "8i", 0.2462, 0.25, 0.5096]], "relaxed_in": "r²SCAN", "starting_structure": "a calculated one from the Alexandria database"}, "ground_state": {"method": "r²SCAN", "program": "dft", "energy_above_hull_meV_per_atom": 35, "band_gap_eV": 1.78, "band_gap_with_spin_orbit_eV": 1.73, "magnetic_order": "none"}, "run_times": {"this_property": ["HSE06 single point with band energies (16 atoms, 3×3×3 k-mesh, bands at 6 k-points): 31 s on 16 vCPUs (Intel Xeon).", "HSE06 single point (16 atoms, 2×2×2 k-mesh): 7 s on 16 vCPUs (Intel Xeon).", "HSE06+SOC single point (16 atoms, 2×2×2 k-mesh): 31 s on 16 vCPUs (Intel Xeon).", "Together these used 18 vCPU-minutes."]}}